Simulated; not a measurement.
{"formula": "SrAuZn2Ge", "space_group": "I4mm", "property": "orbital make-up of the electronic states", "method": {"name": "r²SCAN, with Löwdin's projections of the states", "program": "our DFT code", "known_error": "In our tests on 61 crystals, our DFT code and VASP agreed within 0.05 eV on a centre and 1 point on a share nine times in ten, but another choice of orbitals often changes a share by 10 to 60% of itself, and typically moves a centre by 0.1 eV, or by 0.3 for an early metal's d and 0.7 for a metal's p."}, "notes": ["Our DFT code projects the states on free atoms' orbitals, made orthogonal by Löwdin's method, and our own script averages over energy, so counts and shares are approximate.", "A shell's centre is the mean energy of the middle 80% of its filled states, over all its element's atoms, and its marks are the means around their 10% and 90% points. Its count includes its share of the bonds, so a formally empty shell has one too.", "In our tests against measurement (in arXiv:1505.05245 and arXiv:2007.11150), r²SCAN put the d states of Zn and Cd 1.6 to 3.2 eV too high.", "Energies are from the Fermi level, and states are counted down to −12 eV, or −17 for Zn 3d, Ge 4s and Ge 4p. A shell may have gaps between its marks, so its centre is a mean and needn't be a level. Weight in a distant band can pull a mark far out, and the centre too.", "Densities of states are of both spins, and are converged to about 5%, except beside narrow peaks and in dips. Those at the Fermi level are averaged over about 0.1 eV, so beside a steep edge they take in its tail.", "The empty d shell of Sr is projected on for the shares, and not for the counts.", "The d shell of Sr is wide enough to take in part of the neighbours' states, so its weight at the Fermi level can be too high.", "These states are calculated without spin–orbit coupling, which would split Au 5d."], "caution": "Some of these results are doubtful; see the notes after them.", "structure": {"cell": {"a": 4.302, "c": 11.071}, "sites": [["Sr", "2a", 0, 0, 0], ["Au", "2a", 0, 0, 0.381], ["Zn", "4b", 0, 0.5, 0.2439], ["Ge", "2a", 0, 0, 0.6169]], "relaxed_in": "r²SCAN", "starting_structure": "a calculated one from the Open Quantum Materials Database"}, "values": {"filled_shells": {"Au 5d": {"electrons_per_atom": 9.8, "centre_eV": -4.91, "lower_mark_eV": -6.2, "upper_mark_eV": -4.0}, "Zn 3d": {"electrons_per_atom": 10.0, "centre_eV": -7.46, "lower_mark_eV": -7.7, "upper_mark_eV": -7.0}, "Ge 4s": {"electrons_per_atom": 1.7, "centre_eV": -8.59, "lower_mark_eV": -10.1, "upper_mark_eV": -3.2}, "Ge 4p": {"electrons_per_atom": 4.0, "centre_eV": -2.64, "lower_mark_eV": -6.2, "upper_mark_eV": -0.7}}, "states_at_the_fermi_level_per_eV_per_atom": 0.29, "mean_states_per_eV_per_atom_in_ranges_from_the_fermi_level": {"−1.5 to 0 eV": 0.38, "−0.3 to 0 eV": 0.3, "0 to 0.3 eV": 0.29, "0 to 1.5 eV": 0.27}, "shares_at_the_fermi_level_percent": {"Sr 4d": 29, "Ge 4p": 22, "Au 5d": 4, "Ge 4s": 2, "Zn 3d": 1, "the rest": 42}, "states_at_the_fermi_level_per_eV_per_atom_of_its_element": {"Sr 4d": 0.41, "Au 5d": 0.06, "Zn 3d": 0.007, "Ge 4s": 0.027, "Ge 4p": 0.32}}, "ground_state": {"method": "r²SCAN", "program": "our DFT code", "energy_above_hull_meV_per_atom": 0, "magnetic_order": "none"}, "notes_on_the_results": {"notes": ["Within 1.5 eV of the Fermi level the density of states, per eV and atom and averaged over about 0.1 eV, is highest (0.46) at −0.75 eV. Within 1.5 eV of the Fermi level it is lowest (0.22) at +1.45 eV.", "The rest of the states lies in shells that aren't named, such as most elements' outer s, or in no orbital, as between the atoms. At the Fermi level it is so large that the named shells are a poor description. Most metals' empty p shells aren't projected on, so their neighbours' counts and shares take in part of that weight."]}, "run_times": {"this_property": ["Our DFT code, r²SCAN single point with density of states, 2 runs (5 atoms, 9×9×9 k-mesh, 16×16×16 k-mesh for the density of states): 52 to 59 s each on 4 vCPUs (AMD EPYC).", "Of these, the runs added for the analysis of the shells (methods run: r²SCAN) used 3.5 vCPU-minutes.", "Of these, the runs added for the analysis of the Fermi level (methods run: r²SCAN) used 3.9 vCPU-minutes.", "A calculation may also rest on runs that weren't added for it."]}}